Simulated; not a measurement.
{"formula": "Mg8RuAu2", "space_group": "Immm", "property": "orbital make-up of the electronic states", "method": {"name": "r²SCAN, with Löwdin's projections of the states", "program": "our DFT code", "known_error": "In our tests on 61 crystals, our DFT code and VASP agreed within 0.05 eV on a centre and 1 point on a share nine times in ten, but another choice of orbitals often changes a share by 10 to 60% of itself, and typically moves a centre by 0.1 eV, or by 0.3 for an early metal's d and 0.7 for a metal's p."}, "notes": ["Our DFT code projects the states on free atoms' orbitals, made orthogonal by Löwdin's method, and our own script averages over energy, so counts and shares are approximate.", "A shell's centre is the mean energy of the middle 80% of its filled states, over all its element's atoms, and its marks are the means around their 10% and 90% points. Its count includes its share of the bonds, so a formally empty shell has one too.", "Energies are from the Fermi level, and states are counted down to −12 eV. A shell may have gaps between its marks, so its centre is a mean and needn't be a level. Weight in a distant band can pull a mark far out, and the centre too.", "Densities of states are of both spins, and are converged to about 5%, except beside narrow peaks and in dips. Those at the Fermi level are averaged over about 0.1 eV, so beside a steep edge they take in its tail.", "These states are calculated without spin–orbit coupling, which would split Au 5d."], "caution": "Some of these results are doubtful; see the notes after them.", "values": {"filled_shells": {"Ru 4d": {"electrons_per_atom": 8.2, "centre_eV": -1.5, "lower_mark_eV": -2.6, "upper_mark_eV": -0.6}, "Au 5d": {"electrons_per_atom": 9.8, "centre_eV": -5.27, "lower_mark_eV": -5.6, "upper_mark_eV": -4.7}}, "states_at_the_fermi_level_per_eV_per_atom": 0.34, "mean_states_per_eV_per_atom_in_ranges_from_the_fermi_level": {"−1.5 to 0 eV": 0.55, "−0.3 to 0 eV": 0.4, "0 to 0.3 eV": 0.33, "0 to 1.5 eV": 0.31}, "shares_at_the_fermi_level_percent": {"Ru 4d": 25, "Au 5d": 2, "the rest": 73}, "states_at_the_fermi_level_per_eV_per_atom_of_its_element": {"Ru 4d": 0.93, "Au 5d": 0.034}}, "structure": {"cell": {"a": 4.474, "b": 7.554, "c": 12.155}, "sites": [["Mg", "4g", 0, 0.3041, 0], ["Mg", "4i", 0, 0, 0.138], ["Mg", "8l", 0, 0.2218, 0.3475], ["Ru", "2b", 0, 0.5, 0.5], ["Au", "4j", 0.5, 0, 0.3024]], "relaxed_in": "r²SCAN", "starting_structure": "a calculated one from the Alexandria database"}, "ground_state": {"method": "r²SCAN", "program": "our DFT code", "energy_above_hull_meV_per_atom": 58, "magnetic_order": "none"}, "notes_on_the_results": {"notes": ["Within 1.5 eV of the Fermi level the density of states, per eV and atom and averaged over about 0.1 eV, is highest (1.02) at −1.40 eV. It stays above half of that from −2.18 to −1.18 eV, which reaches beyond those 1.5 eV. Within 1.5 eV of the Fermi level it is lowest (0.23) at the upper end of that range.", "The rest of the states lies in shells that aren't named, such as most elements' outer s, or in no orbital, as between the atoms. At the Fermi level it is so large that the named shells are a poor description. Most metals' empty p shells aren't projected on, so their neighbours' counts and shares take in part of that weight."]}, "run_times": {"this_property": ["Our DFT code, r²SCAN single point with density of states (11 atoms, 9×9×9 k-mesh, 16×16×16 k-mesh for the density of states): 51 s on 16 vCPUs (AMD EPYC)."]}}